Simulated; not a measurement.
{"formula": "C4H6MnO6", "space_group": "P2_12_12_1", "property": "altermagnetism and spin splitting", "method": {"name": "r²SCAN+U+rVV10 (U = 1.7 eV on Mn)", "program": "dft", "known_error": "Its classing of a given order agreed with a second analysis for all 137 antiferromagnets in our tests, and r²SCAN overstated the largest splitting by 40% in the one metal that we set against photoemission (Yang et al., arXiv:2405.12575)."}, "notes": ["These values belong to the calculated collinear order, which may well not be the real one, and another order would have others.", "The remaining notes are on the crystal's structure and ground state.", "In our tests on oxides of divalent Mn or Ni, the gap in r²SCAN with a U was mostly too narrow, by up to 1.8 eV.", "r²SCAN+U+rVV10 can choose the wrong magnetic order, or give one to a crystal that really has none."], "caution": "Some of these results are doubtful; see the notes after them.", "structure": {"cell": {"a": 7.971, "b": 9.051, "c": 8.785}, "sites": [["Mn", "4a", 0.1054, 0.0696, 0.3877], ["H", "4a", 0.0024, 0.3381, 0.5318], ["H", "4a", 0.0352, 0.3567, 0.3566], ["H", "4a", 0.1039, 0.2144, 0.7698], ["H", "4a", 0.1357, 0.2475, 0.9652], ["H", "4a", 0.1527, 0.4965, 0.7323], ["H", "4a", 0.23, 0.5847, 0.9561], ["C", "4a", 0.0931, 0.4451, 0.8316], ["C", "4a", 0.0944, 0.9406, 0.6998], ["C", "4a", 0.1497, 0.7187, 0.3206], ["C", "4a", 0.1635, 0.2894, 0.851], ["O", "4a", 0.0829, 0.3135, 0.4498], ["O", "4a", 0.0776, 0.8427, 0.3258], ["O", "4a", 0.075, 0.6013, 0.2853], ["O", "4a", 0.1214, 0.5333, 0.9625], ["O", "4a", 0.1393, 0.8811, 0.8244], ["O", "4a", 0.1951, 0.9963, 0.6071]], "relaxed_in": "r²SCAN+U+rVV10 (U = 1.7 eV on Mn)", "starting_structure": "a measured one from the Crystallography Open Database"}, "values": {"is_altermagnet": true, "largest_spin_moment_within_a_sphere_μB": 4.23, "wave_type": "d", "mean_splitting_in_the_top_1_eV_of_filled_states_eV": 0.001, "mean_splitting_in_the_bottom_1_eV_of_empty_states_eV": 0.007, "largest_splitting_in_those_filled_states_eV": 0.007, "is_clearly_below_other_sorts_of_order": false, "best_other_order_less_best_altermagnet_meV_per_magnetic_atom": 0.3}, "ground_state": {"method": "r²SCAN+U+rVV10", "program": "dft", "energy_above_hull_meV_per_atom": 117, "magnetic_order": "antiferromagnetic"}, "notes_on_the_results": {"notes": ["In the calculated order, spins are opposed in all of the Mn–Mn pairs at 5.12 Å and in all at 5.40 Å. The real crystal's pattern can be another.", "It is an altermagnet, of d-wave type. No translation or inversion takes one spin's atoms to the other's, but a twofold screw rotation does. So the two spins' bands are split, with a sign that changes across two surfaces through Γ. Of the orders that were searched, the best that isn't an altermagnet lies within 0.5 meV per Mn of it, which is too close to rank. That compares the best order of each sort on the structure and k-points of the search's rougher runs, and so leaves out what each gains by relaxing. An order that alternates from cell to cell is no altermagnet. For each of the 7 distinct ways to double the cell, the one that is most like this order was also run, with no atom moved from this order's own relaxed structure. The lowest of those, which alternates across the (010) planes, lies within 0.5 meV per Mn of it, which is too close to rank. The energy that is given for the best other order counts the lowest of the doubled cells too.", "The splittings leave out spin–orbit coupling, and are between each band and the same band of the other spin at its k-point. A mean splitting is over a mesh of 251 k-points that is skewed to keep off the planes where symmetry allows no splitting. The largest splitting found in the top 1 eV of the filled states is 0.007 eV, between −0.36 and −0.36 eV from the valence top, at a point near k = (0.02, 0.25, 0.3). Bands are paired in order of energy, which understates a splitting where they cross. Here k is in the reciprocal axes of the conventional cell."]}, "run_times": {"this_property": ["r²SCAN+U+rVV10 single point with band energies (68 atoms, 72 k-points, bands at 125 k-points, spin-polarised): 4.1 min on 16 vCPUs (AMD EPYC).", "r²SCAN+U+rVV10 single point, 8 runs (spin-polarised): from 40 s (68 atoms, 32 k-points) to 92 s (136 atoms, 16 k-points) on 16 vCPUs, summing to 8.8 min.", "Together these used 3.4 vCPU-hours."]}}